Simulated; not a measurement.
{"formula": "HgZnTe2", "space_group": "P-4m2", "property": "point defect", "of": {"defect": "N on Te's site"}, "method": {"name": "r²SCAN+rVV10 supercell at one k-point, searched from several starting structures in PBEsol, corrected for its size, and set against HSE06's band edges", "program": "VASP 6.6.1, with our DFT code for the band edges and the permittivity, and pydefect 0.10.1 for the correction", "known_error": "Twenty-four acceptors' levels were 0.26 eV from measured ones on average, and mostly too deep; formation energies were 0.5 eV off for Schottky and Frenkel pairs, nearly all in halides, and a like calculation of neutral oxygen vacancies was 0.8 eV off."}, "notes": ["Charges from +1 to −1 were calculated, in a supercell of 48 atoms whose images lie 11.8 Å apart. There, at one mean-value k-point, away from Γ, VASP relaxed ten defect structures with PBEsol, and then, with r²SCAN+rVV10, the best at each charge that the defect held. A relaxation stops, often at its first step in the second functional, once it is predicted to gain under 4 meV more in the first or 8 meV in the second, and that gain is counted. One that runs out of steps may have up to 50 meV left. The size correction (after Kumagai and Oba) uses a static permittivity of 14.2 to 17.1 by axis. Across a direct gap of only 0.54 eV that permittivity may be too large, and so the correction too small.", "N₂ is taken as no richer than at 1000 K and 1 bar, and all else is at 0 K.", "Only the nearest neighbours are listed, so longer bonds may be left out.", "The remaining notes are on the crystal's structure and ground state.", "The ground state's two gaps alone don't show whether spin–orbit coupling has inverted the bands.", "Without spin–orbit coupling, a narrow gap in r²SCAN+rVV10 of a compound of Sb, Te, Hg or Tl can be too wide as well as too narrow.", "With spin–orbit coupling a gap in r²SCAN+rVV10 is usually too narrow, unless the bands are inverted, so it needn't be nearer the real one than the gap without."], "caution": "Some of these results are doubtful; see the notes after them.", "structure": {"cell": {"a": 4.439, "c": 6.341}, "sites": [["Hg", "1a", 0, 0, 0], ["Zn", "1c", 0.5, 0.5, 0.5], ["Te", "2g", 0, 0.5, 0.2717]], "relaxed_in": "r²SCAN+rVV10", "starting_structure": "a calculated one from the Materials Project"}, "values": {"host_band_gap_eV": 0.97, "stable_charges": [0, -1], "transition_levels": [{"charges": "0/-1", "above_valence_band_eV": 0.02, "below_conduction_band_eV": 0.95, "kind": "shallow acceptor"}], "formation_energy_with_fermi_level_at_valence_band_top_eV": {"0": 3.68, "-1": 3.7}, "formation_energy_with_fermi_level_in_mid_gap_eV": 3.22, "growth_for_these_energies": {"favours_the_defect": "most", "chemical_potentials_from_elements_at_0_K_eV": {"N": -1.03, "Te": -0.32}, "in_equilibrium_with": ["the phases into which the crystal would decompose, in its place", "elemental Hg", "N₂ gas at 1000 K and 1 bar", "solid HgTe from the Materials Project"]}}, "ground_state": {"method": "r²SCAN+rVV10", "program": "our DFT code", "energy_above_hull_meV_per_atom": 11, "magnetic_order": "none"}, "notes_on_the_results": {"notes": ["Aligned by the mean electrostatic potential, HSE06's valence-band top lies 0.22 eV below r²SCAN+rVV10's, and its conduction-band bottom 0.24 eV above r²SCAN+rVV10's, whose gap is 0.51 eV with the supercell's settings. These values leave out spin–orbit coupling, which narrows the ground state's gap by 0.25 eV. Unless it is said below, a deep level stays put while those edges move, so its depth changes by that edge's shift.", "The level (0/−1) is shallow: no deeper state of its hole was found by a search that began in PBEsol, and a hydrogen-like model with a calculated band mass of 0.4 free-electron masses binds it by roughly 0.021 eV.", "At a charge of −1, it has 2 Zn at 1.97 Å and 2 Hg at 2.24 Å, where Te had 2 Zn at 2.65 Å and 2 Hg at 2.81 Å.", "These energies put the crystal 11 meV per atom above its competing phases of other formulas, which is within the functional's error, so it is taken as level with them, which narrows the chemical potentials' range or fixes them.", "With the Fermi level at the valence-band top, the formation energy is 4.49 eV at a charge of +1. By these runs that charge is never stable, and in a larger cell the defect may not keep it.", "The remaining notes are on the crystal's structure and ground state.", "Another structure of this formula, one built by analogy in space group I-42d, lies 8 meV per atom below the crystal."]}, "run_times": {"this_property": ["Our DFT code, r²SCAN single point, 2 runs (4 atoms): 7 s (72 k-points) and 8 s (294 k-points) on 4 vCPUs (AMD EPYC).", "Our DFT code, r²SCAN single point with band energies, 2 runs (4 atoms, 245 k-points): 7 s (bands at 3 k-points) and 15 s (bands at 100 k-points) on 4 vCPUs (AMD EPYC).", "Our DFT code, HSE06 single point (4 atoms, 108 k-points): 26 s on 16 vCPUs (Intel Xeon).", "Our DFT code, r²SCAN single point with band energies (4 atoms, 245 k-points, bands at 4 k-points): 8 s on 4 vCPUs (Intel Xeon).", "Our DFT code, r²SCAN DFPT Γ-point phonons, permittivity and Born charges with their ground state (4 atoms, 294 k-points, further k-points of its own for the field's response): 88 s on 16 vCPUs (Intel Xeon).", "pydefect, finite-size charge corrections, 9 runs: 3 to 4 s each on 4 vCPUs (Intel Xeon), summing to 32 s.", "Its runs, timed or not, include those on the perfect crystal, and any on an element, but not those behind its hull of competing phases."]}}